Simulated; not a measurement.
{"formula": "TaNbCSe2", "space_group": "P3m1", "property": "electric field gradients and quadrupole couplings", "method": {"name": "r²SCAN+rVV10", "program": "dft", "known_error": "In our tests on 74 crystals, 83 quadrupole couplings of various elements lay typically 10% from the measured ones, and within 25% four times in five, though small ones can be far off."}, "notes": ["The gradients are for atoms at rest. Vzz is the tensor's principal value of largest size. A coupling is the size of eQVzz/h, for the isotope's tabulated quadrupole moment Q (Stone, IAEA, INDC(NDS)-0833, 2021). A site's number counts its element's sites in the structure's order.", "Spin–orbit coupling is left out, which can move the gradients at and beside Ta. In our tests it moved some heavy elements' by next to nothing, and Bi's in Bi₂Se₃ by over half."], "caution": "Some of these results are doubtful; see the notes after them.", "values": {"sites": {"Ta": {"Vzz_1e21_V_per_m2": -6.74, "asymmetry": 0.0, "isotope": "181Ta", "quadrupole_coupling_size_MHz": 516, "highest_NQR_line_MHz": 111}, "Nb": {"Vzz_1e21_V_per_m2": -2.77, "asymmetry": 0.0, "Vzz_axis": "along c", "isotope": "93Nb", "quadrupole_coupling_size_MHz": 21.5, "highest_NQR_line_MHz": 3.58}, "C": {"Vzz_1e21_V_per_m2": 0.15, "asymmetry": 0.0}, "Se1": {"Vzz_1e21_V_per_m2": -8.35, "asymmetry": 0.0}, "Se2": {"Vzz_1e21_V_per_m2": -5.5, "asymmetry": 0.0}}}, "structure": {"cell": {"a": 3.321, "c": 9.068}, "sites": [["Ta", "1a", 0, 0, 0], ["Nb", "1b", "1/3", "2/3", 0.2549], ["C", "1c", "2/3", "1/3", 0.124], ["Se", "1a", 0, 0, 0.4518], ["Se", "1b", "1/3", "2/3", 0.8042]], "relaxed_in": "r²SCAN+rVV10", "starting_structure": "a calculated one from the Open Quantum Materials Database"}, "ground_state": {"method": "r²SCAN+rVV10", "program": "dft", "energy_above_hull_meV_per_atom": 0, "magnetic_order": "none"}, "notes_on_the_results": {"notes": ["By Löwdin's projections, Nb's d orbitals hold 4.06 electrons, and dxy + dx²−y² − (dxz + dyz)/2 − dz² is −0.04, with z along the axis of Vzz. These counts move charge from anions to cations, so they compare only between sites with like neighbours, and to about 0.03 electron. A positive imbalance makes Vzz more positive, but uneven p orbitals, which aren't counted, often outweigh it.", "At Ta, C, Se1 and Se2, a coarser mesh of k-points may change the gradient by up to a quarter, or by 0.04 × 10²¹ V/m² where it is small."]}, "run_times": {"this_property": ["r²SCAN+rVV10 single point with electric field gradients (5 atoms, 5,292 k-points): 17 s on 16 vCPUs (AMD EPYC).", "r²SCAN+rVV10 single point with electric field gradients (5 atoms, 2,541 k-points): 31 s on 4 vCPUs (AMD EPYC).", "r²SCAN+rVV10 single point (5 atoms, 1,125 k-points): 25 s on 4 vCPUs (AMD EPYC).", "Together these used 8.3 vCPU-minutes."]}}